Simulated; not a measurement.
{"formula": "Hf2Ga3", "space_group": "Fdd2", "property": "dilute substitutional solute", "of": {"solute": "Mo"}, "method": {"name": "r²SCAN supercell, relaxed in a fixed cell and corrected for its strain", "program": "dft", "known_error": "In pure non-magnetic metals, plain r²SCAN missed 22 measured heats of solution by 0.13 eV on average and up to 0.5, 32 changes of volume by 0.6 Å³ and up to 3.8, with transition metals' the worst, and 18 bindings with a vacancy by 0.07 eV and up to 0.2, and all three heats at saturation were 0.3 to 0.7 eV too high; no compound was checked."}, "notes": ["One atom of Mo took the place of one of Hf or Ga in a supercell of 60 atoms that repeats every 9.4 Å, and the atoms were relaxed in the fixed cell. Each of three unlike sites was calculated.", "An element's sites are numbered in the order in which the structure lists them.", "The values leave out spin–orbit coupling."], "values": {"replaces": "Hf", "heat_of_solution_from_its_element_eV": 0.08, "chemical_potential_of_the_replaced_atom_for_that_heat_from_its_element_eV": -1.1, "heat_of_solution_at_saturation_eV": 0.34, "change_of_volume_Å3_per_solute_atom": -7.5}, "structure": {"cell": {"a": 9.363, "b": 13.62, "c": 5.449}, "sites": [["Hf", "16b", 0.0689, 0.1977, 0], ["Ga", "8a", 0, 0, 0.1327], ["Ga", "16b", 0.0699, 0.1155, 0.5102]], "relaxed_in": "r²SCAN", "starting_structure": "a measured one from the Crystallography Open Database"}, "ground_state": {"method": "r²SCAN", "program": "dft", "energy_above_hull_meV_per_atom": 0, "magnetic_order": "none"}, "notes_on_the_results": {"notes": ["Its heat of solution on Hf is 0.08 eV, counted from bcc Mo (space group Im-3m). That is for the growth of the host that favours the solute most, with a chemical potential, counted from the element at 0 K, of −1.10 eV for Hf, in equilibrium with solid HfGa₂ from the Materials Project. The heat would be 0.64 eV on Ga1 and 1.30 eV on Ga2, in the growth that favours each. So those differences needn't be site preferences. The Mo prefers the site of Hf to that of Ga1 by 0.75 eV where the host is grown poorest in Hf, and the site of Hf to that of Ga1 by 0.29 eV where it is poorest in Ga. At saturation the heat on Hf is 0.34 eV, with chemical potentials, counted from the elements at 0 K, of −0.26 eV for Mo and −1.10 eV for Hf, in equilibrium with solid HfGa₂ from the Materials Project and solid Hf₃Mo₂Ga₆ (structure by analogy). That heat depends on how stable solid Hf₃Mo₂Ga₆ really is, for which only a predicted structure was used. The higher the heat at saturation, the less dissolves.", "With the Mo on Hf, relaxing moves the nearest atoms: 9 Ga by between 0.10 Å inwards and 0.01 Å outwards; 2 Hf by 0.02 Å inwards. The Mo ends 0.08 Å off the site, and as nearest neighbours has 9 Ga at 2.70 to 3.09 Å and 3 Hf at 3.25 to 3.34 Å. By the cell's stress and the host's bulk modulus, each atom of Mo would shrink the crystal by 7.5 Å³, or 43% of a mean atom's volume. For the fixed cell's strain, 0.01 eV has been taken off its energy there. The Mo has next to no moment.", "On Ga1 the Mo would change the volume by +4.3 Å³, and has 4 Ga at 2.57 Å and 6 Hf at 2.87 to 3.04 Å. On Ga2 it would change the volume by +3.2 Å³, and has 5 Ga at 2.61 to 2.98 Å and 6 Hf at 2.71 to 3.11 Å.", "No site between the atoms was calculated. Each cell was relaxed again after the Mo had been pushed 0.3 Å off its place, so that no symmetry could hold it. That gained no more than 0.02 eV. A lower form may still have been missed. Zero-point motion and the entropy of vibrations are left out."]}, "run_times": {"this_property": ["Choice of a supercell: 3 s on 16 vCPUs (AMD EPYC).", "r²SCAN single point, 9 runs: from 14 s (10 atoms, 864 k-points) to 7.5 min (60 atoms, 144 k-points) on 16 vCPUs (AMD EPYC), summing to 28 min.", "r²SCAN relaxation in a fixed cell, 9 runs (60 atoms, 3×3×3 k-mesh): from 75 s (4 steps) to 4.2 min (6 steps) on 16 vCPUs, summing to 22 min.", "Together these used 13 vCPU-hours.", "Its runs, timed or not, include those on the perfect crystal, but not any shared ones behind its elements' energies and its competing phases."]}}